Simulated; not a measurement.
{"formula": "Fe3Ga2Si3", "space_group": "P-1", "property": "Bader charges", "method": {"name": "r²SCAN, with Bader's analysis of the density", "program": "our DFT code", "known_error": "In our tests on over 100 crystals, our DFT code's and VASP's mean charges of an element differed by 0.01 e in the median, and by about 0.3 e at most, in perchlorates, where our DFT code's match a calculation with all the electrons."}, "notes": ["Sites are numbered by element in the order of the structure's list, and are given only where an element's atoms differ by 0.05 e or more.", "A Bader charge is not an oxidation state: in a salt it's usually smaller, and in an alloy it also counts how the atoms share the space.", "Our own script averages the atoms' charges, and gives any maximum of the density on a bond between two like atoms of a non-metal or metalloid to those atoms.", "The remaining notes are on the crystal's structure and ground state.", "r²SCAN puts the magnetic metals Cr, Fe and Co too low in energy beside many of their compounds, so one that has been made can seem unstable, most of all where that element is among its competing phases.", "In an intermetallic compound, boride, carbide or silicide of a transition metal, the gap in r²SCAN can be too wide as well as too narrow.", "r²SCAN can choose the wrong magnetic order, or give one to a crystal that really has none."], "caution": "The crystal's structure or ground state is in some doubt; see the notes after the results.", "structure": {"cell": {"a": 4.574, "b": 6.339, "c": 7.454, "alpha": 102.58, "beta": 107, "gamma": 100.24}, "sites": [["Fe", "2i", 0.0404, 0.2886, 0.4173], ["Fe", "2i", 0.1332, 0.3156, 0.0557], ["Fe", "2i", 0.3655, 0.0311, 0.2342], ["Ga", "2i", 0.0324, 0.6299, 0.2678], ["Ga", "2i", 0.4271, 0.6765, 0.0721], ["Si", "2i", 0.1842, 0.9744, 0.891], ["Si", "2i", 0.2679, 0.026, 0.5227], ["Si", "2i", 0.4627, 0.5931, 0.6496]], "relaxed_in": "r²SCAN", "starting_structure": "a guess, made by putting other elements into another crystal's structure, and relaxing or resizing it with learned potentials"}, "values": {"mean_charges_e": {"Fe": -0.4, "Ga": 0.32, "Si": 0.19}, "charges_of_unlike_sites_e": {"Fe1": -0.27, "Fe2": -0.48, "Fe3": -0.47, "Si1": 0.22, "Si2": 0.25, "Si3": 0.1}, "mean_basin_volumes_Å3": {"Fe": 11.7, "Ga": 12.4, "Si": 12.5}}, "ground_state": {"method": "r²SCAN", "program": "our DFT code", "energy_above_hull_meV_per_atom": 68, "magnetic_order": "antiferromagnetic", "kind_of_order_is_decided_in_this_method": false}, "notes_on_the_results": {"notes": ["The remaining notes are on the crystal's structure and ground state.", "The magnetic order is undecided, since the lowest states are too close to rank with confidence."]}, "run_times": {"this_property": ["Our DFT code, r²SCAN single point with Bader charges (16 atoms, 240 k-points, spin-polarised): 6.5 min on 16 vCPUs (AMD EPYC)."]}}